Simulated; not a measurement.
{"material": "amorphous SiO₂/largely crystalline HfO₂ with an oxide layer of 75% C and 25% La", "family": "dipole layers between amorphous silica and largely crystalline hafnia", "design": {"dopant": "La", "codopant": "C", "share": 75}, "added_cations_1e14_per_cm2": {"C": 5.44, "La": 1.81}, "method": "Learned potentials made this structure. NEP89 quenched the two films, and PET-MAD relaxed them, and then, with every mass set to 25 u, melted the middle of the stack at 5000 K, held it at 3200 K for 4.5 ps, cooled it to 1400 K in 9 ps and then to 100 K, and relaxed it. r²SCAN at 500 eV (PAW, Γ point, dipole correction) then relaxed it for up to 12 steps, towards 0.12 eV/Å. Atoms tagged 0 stayed where the potentials put them, and those tagged 2 moved as one body. The undoped stacks' and crystalline oxides' values were calculated beforehand in the DFT code, with the same PAW files. A threshold shift is the vacuum step of a blank, which is the same stack with a layer of HfO₂, less this stack's. In trials with C alone, no chain of bonds joined the silica to the hafnia in 12 of 16 cells. The shift of such a cell is that of two separate faces with the oxide between them, and not of a bonded gate stack. About half of the carbon was free CO₂.", "check_against_measurements": "This method missed its check: for six elements, differences between mean shifts were 0.32 V off, where 0.25 was allowed and predicting no change gives 0.44. That supports a large change's direction, and not its size. The other quantities are unchecked.", "limits": "There is no silicon channel, gate metal or fixed charge, and the layer was put at the interface by hand. The potentials have no explicit long-range electrostatics. PET-MAD's energies favour large dipoles more than r²SCAN's do, so it probably exaggerates differences between layers. The slab's free faces can set its gap. The melt's height is fixed by an assumed volume for each oxide, which the added thickness mostly repeats.", "note": "This is one small glass. Its step scatters from glass to glass by 0.6 to 1.2 V, depending on the layer, so only the mean of many is a prediction. A state's shares are as the DFT code divides it among the atoms, and another division would give other shares.", "zero_of_the_shifts": "The blank only adds HfO₂ to HfO₂, which should shift nothing, yet its vacuum step lies 0.26 ± 0.05 V from that of the stack with no layer, for an unknown cause. So the zero of these shifts is unsure by about that much, and those from the blank were mostly more negative than the measured ones.", "r2SCAN": {"vacuum_step_hafnia_less_silica_eV": -0.125, "slab_gap_eV": 4.107, "highest_filled_state_shares": {"O": 0.95, "Si": 0.0, "Hf": 0.04, "C": 0.0, "La": 0.0}, "lowest_empty_state_shares": {"O": 0.62, "Si": 0.37, "Hf": 0.0, "C": 0.01, "La": 0.0}, "threshold_shift_V": -1.141, "largest_force_left_eV_per_angstrom": 1.074, "dopants": {"C": {"effective_coordination_number": 2.16, "oxygen_bond_angstrom": 1.179, "share_of_its_oxygens_on_Si": 0.0, "share_of_its_oxygens_on_Hf": 0.15}, "La": {"effective_coordination_number": 4.53, "oxygen_bond_angstrom": 2.341, "share_of_its_oxygens_on_Si": 0.22, "share_of_its_oxygens_on_Hf": 0.78}}, "Si_O_Si_bridges": 47, "oxygens_on_one_Si": 2, "O_O_bonds": 0}, "structure_from_the_learned_potentials": {"cell_angstrom": [10.5, 10.5, 30.0], "elements": "O O Si O O O O O O Si Si O Si Si Si O O O Si O O O Si O O O Si Si O O Si O O O Si O Si O O Si O O O O O Si O Si O Si Si O O Si Si Si O O O O O Si O O O O Si Si O O O O Hf O O Hf Hf O O Hf O O O Hf O O O O O O O O O Hf O O O Hf Hf O O Hf O Hf O O Hf O Hf O Hf O O O Hf O Hf Hf O O O O O Hf Hf O Hf Hf Hf Hf O O O O O O Hf O O O O Hf O O C C O O O O O C La C O O O La C O O O O O O O C", "tags": "01111011100000101111101111100001011011100010001001100011011011101101010121122121111122211211222211222111122221212111122222112112111111221122222211111111111111111111111", "positions_angstrom": [[4.499, 5.243, 8.058], [1.844, 2.4, 9.789], [6.803, 3.839, 11.657], [7.474, 7.642, 12.908], [3.367, 8.531, 11.997], [5.368, 9.921, 7.888], [8.922, 4.365, 17.249], [9.187, 9.173, 11.674], [0.788, 4.868, 11.3], [0.792, 3.009, 8.709], [7.914, 2.068, 6.434], [8.447, 5.785, 8.568], [2.76, 0.124, 5.694], [0.438, 2.083, 5.924], [8.654, 6.76, 9.826], [2.792, 8.955, 5.281], [2.946, 5.878, 12.412], [10.007, 7.658, 9.672], [10.179, 5.724, 12.177], [8.889, 5.914, 11.179], [1.166, 9.314, 10.744], [0.823, 3.657, 5.539], [4.009, 7.044, 12.003], [5.904, 1.063, 9.876], [7.448, 7.817, 10.241], [8.362, 1.142, 10.742], [1.778, 1.987, 11.37], [3.788, 9.513, 8.082], [1.086, 4.467, 7.99], [6.609, 2.054, 5.429], [2.963, 7.455, 6.112], [4.66, 6.666, 10.534], [4.731, 3.863, 5.804], [6.308, 2.297, 12.065], [4.65, 5.225, 9.71], [4.02, 1.155, 5.276], [2.371, 4.646, 11.541], [0.34, 7.243, 12.221], [5.059, 6.988, 13.229], [8.201, 5.135, 7.111], [9.337, 1.757, 5.681], [6.716, 5.608, 6.542], [8.403, 3.528, 11.535], [8.079, 3.522, 7.138], [2.84, 0.066, 7.313], [6.01, 0.874, 8.304], [5.959, 4.391, 10.348], [5.057, 2.26, 5.962], [9.622, 5.495, 6.34], [9.366, 2.402, 10.872], [6.814, 0.984, 11.194], [3.342, 8.028, 7.589], [1.396, 0.926, 5.234], [5.08, 5.308, 6.529], [2.708, 9.656, 11.029], [6.551, 6.455, 13.528], [7.493, 1.018, 7.625], [0.176, 1.926, 11.733], [6.704, 4.936, 12.873], [1.676, 6.366, 6.128], [3.25, 4.577, 10.181], [7.65, 8.66, 11.648], [9.852, 3.002, 9.459], [4.261, 6.503, 5.731], [3.528, 9.656, 9.663], [9.82, 5.102, 13.588], [0.707, 5.04, 6.478], [10.457, 8.349, 11.091], [0.707, 1.94, 7.506], [2.632, 0.646, 11.681], [5.08, 1.998, 7.575], [6.685, 9.975, 11.812], [9.021, 4.702, 23.227], [5.536, 10.225, 21.111], [3.614, 2.515, 19.081], [3.769, 2.115, 24.333], [7.269, 2.116, 24.335], [10.467, 10.264, 19.077], [5.518, 6.064, 24.708], [5.58, 9.053, 19.284], [3.574, 5.049, 19.162], [5.45, 4.965, 21.073], [5.162, 8.109, 17.523], [0.26, 1.099, 20.612], [0.265, 8.838, 22.951], [9.022, 3.26, 24.757], [3.769, 8.837, 22.948], [7.929, 2.028, 18.513], [5.94, 2.442, 17.625], [3.773, 6.116, 22.749], [7.268, 4.52, 19.415], [0.398, 2.468, 19.03], [7.263, 8.836, 22.95], [9.014, 9.95, 23.234], [7.267, 6.118, 22.749], [9.015, 0.816, 24.707], [1.989, 4.991, 21.172], [0.271, 6.396, 20.571], [5.517, 9.954, 23.237], [7.274, 3.587, 22.941], [2.018, 3.257, 24.75], [3.792, 1.082, 20.591], [8.99, 2.25, 20.751], [5.293, 3.819, 19.122], [9.108, 5.002, 21.012], [0.27, 6.118, 22.748], [5.522, 4.704, 23.226], [5.518, 0.819, 24.714], [0.266, 7.361, 24.337], [9.004, 10.194, 21.137], [3.768, 7.362, 24.337], [7.299, 10.062, 19.143], [9.013, 8.506, 24.762], [6.921, 6.282, 15.102], [6.468, 6.735, 17.113], [2.007, 10.269, 20.959], [7.297, 6.132, 20.607], [0.268, 2.114, 24.331], [2.017, 6.062, 24.704], [3.772, 3.586, 22.939], [2.017, 0.815, 24.704], [0.265, 0.867, 22.748], [8.941, 7.484, 20.965], [9.2, 3.749, 19.173], [7.264, 7.361, 24.338], [3.962, 10.202, 19.068], [1.987, 3.649, 19.584], [2.017, 9.949, 23.232], [8.993, 8.874, 19.536], [3.736, 6.274, 20.717], [2.595, 6.273, 16.396], [2.01, 2.259, 21.023], [5.671, 2.221, 20.503], [2.158, 7.451, 20.405], [3.775, 0.867, 22.75], [2.017, 8.505, 24.76], [7.328, 1.096, 20.598], [8.287, 10.287, 14.471], [7.265, 0.867, 22.751], [0.27, 3.587, 22.937], [5.514, 8.508, 24.766], [2.021, 4.701, 23.226], [9.018, 6.064, 24.706], [5.52, 3.262, 24.752], [0.851, 1.467, 16.169], [0.147, 7.604, 16.017], [7.648, 1.974, 16.285], [7.495, 7.352, 18.794], [2.496, 3.174, 12.236], [1.555, 0.773, 16.765], [9.998, 6.656, 15.956], [2.391, 5.165, 16.638], [8.492, 4.061, 15.217], [4.34, 2.686, 14.892], [5.117, 3.544, 14.817], [0.785, 8.574, 16.081], [2.162, 4.049, 16.873], [1.886, 9.08, 18.771], [8.116, 9.626, 15.397], [0.401, 4.992, 19.152], [5.584, 5.15, 17.532], [0.15, 2.15, 15.547], [0.004, 7.67, 18.936], [5.407, 7.444, 20.455], [7.978, 8.93, 16.323], [3.549, 1.845, 14.967], [7.167, 2.141, 17.439]]}, "structure_after_r2SCAN": {"cell_angstrom": [10.5, 10.5, 30.0], "elements": "O O Si O O O O O O Si Si O Si Si Si O O O Si O O O Si O O O Si Si O O Si O O O Si O Si O O Si O O O O O Si O Si O Si Si O O Si Si Si O O O O O Si O O O O Si Si O O O O Hf O O Hf Hf O O Hf O O O Hf O O O O O O O O O Hf O O O Hf Hf O O Hf O Hf O O Hf O Hf O Hf O O O Hf O Hf Hf O O O O O Hf Hf O Hf Hf Hf Hf O O O O O O Hf O O O O Hf O O C C O O O O O C La C O O O La C O O O O O O O C", "tags": "01111011100000101111101111100001011011100010001001100011011011101101010121122121111122211211222211222111122221212111122222112112111111221122222211111111111111111111111", "positions_angstrom": [[4.499, 5.243, 8.058], [1.837, 2.392, 9.787], [6.821, 3.877, 11.59], [7.461, 7.685, 12.806], [3.267, 8.513, 11.928], [5.368, 9.921, 7.888], [8.602, 4.75, 16.871], [9.178, 9.213, 11.588], [0.835, 4.917, 11.148], [0.792, 3.009, 8.709], [7.914, 2.068, 6.434], [8.447, 5.785, 8.568], [2.76, 0.124, 5.694], [0.438, 2.083, 5.924], [8.65, 6.817, 9.77], [2.792, 8.955, 5.281], [2.946, 5.863, 12.384], [9.974, 7.738, 9.55], [10.275, 5.812, 12.047], [8.935, 5.984, 11.118], [1.137, 9.429, 10.593], [0.823, 3.657, 5.539], [3.966, 7.054, 11.956], [5.884, 1.096, 9.862], [7.43, 7.86, 10.16], [8.342, 1.186, 10.699], [1.754, 1.991, 11.372], [3.788, 9.513, 8.082], [1.086, 4.467, 7.99], [6.609, 2.054, 5.429], [2.963, 7.455, 6.112], [4.632, 6.664, 10.496], [4.731, 3.863, 5.804], [6.314, 2.35, 12.018], [4.669, 5.22, 9.696], [4.02, 1.155, 5.276], [2.384, 4.636, 11.504], [0.427, 7.328, 12.036], [5.041, 7.059, 13.153], [8.201, 5.135, 7.111], [9.337, 1.757, 5.681], [6.716, 5.608, 6.542], [8.427, 3.574, 11.533], [8.079, 3.522, 7.138], [2.84, 0.066, 7.313], [6.01, 0.874, 8.304], [6.012, 4.41, 10.258], [5.057, 2.26, 5.962], [9.622, 5.495, 6.34], [9.36, 2.427, 10.858], [6.803, 1.023, 11.172], [3.342, 8.028, 7.589], [1.396, 0.926, 5.234], [5.08, 5.308, 6.529], [2.674, 9.687, 10.988], [6.526, 6.517, 13.43], [7.493, 1.018, 7.625], [0.153, 1.932, 11.72], [6.698, 5.007, 12.754], [1.676, 6.366, 6.128], [3.324, 4.499, 10.194], [7.64, 8.704, 11.567], [9.846, 3.009, 9.439], [4.261, 6.503, 5.731], [3.553, 9.686, 9.658], [9.992, 5.205, 13.471], [0.707, 5.04, 6.478], [10.453, 8.436, 10.953], [0.707, 1.94, 7.506], [2.608, 0.653, 11.685], [5.08, 1.998, 7.575], [6.674, 10.012, 11.766], [8.778, 4.981, 22.809], [5.307, 10.499, 20.677], [3.346, 2.756, 18.677], [3.526, 2.394, 23.914], [7.026, 2.395, 23.916], [10.226, 10.582, 18.642], [5.275, 6.343, 24.29], [5.419, 9.254, 18.749], [3.316, 5.307, 18.773], [5.225, 5.237, 20.643], [5.17, 8.111, 17.126], [-0.001, 1.396, 20.192], [0.022, 9.117, 22.533], [8.779, 3.539, 24.338], [3.526, 9.116, 22.53], [7.642, 2.419, 18.146], [5.639, 2.574, 17.232], [3.53, 6.395, 22.331], [6.953, 5.086, 18.811], [0.126, 2.786, 18.6], [7.02, 9.115, 22.532], [8.771, 10.229, 22.816], [7.024, 6.397, 22.331], [8.772, 1.095, 24.289], [1.748, 5.28, 20.759], [0.054, 6.7, 20.166], [5.274, 10.233, 22.819], [7.03, 3.866, 22.523], [1.775, 3.536, 24.332], [3.569, 1.289, 20.156], [8.735, 2.555, 20.336], [4.998, 4.067, 18.694], [8.8, 5.282, 20.562], [0.026, 6.397, 22.33], [5.279, 4.983, 22.808], [5.275, 1.098, 24.295], [0.023, 7.64, 23.919], [8.774, 10.502, 20.726], [3.524, 7.641, 23.919], [7.081, 10.377, 18.707], [8.77, 8.785, 24.344], [6.925, 6.283, 14.957], [6.411, 6.59, 16.947], [1.783, 10.55, 20.506], [7.058, 6.514, 20.233], [0.024, 2.393, 23.913], [1.774, 6.341, 24.286], [3.528, 3.865, 22.521], [1.774, 1.094, 24.286], [0.022, 1.146, 22.33], [8.755, 7.794, 20.621], [8.937, 4.072, 18.787], [7.021, 7.64, 23.92], [3.773, 10.394, 18.61], [1.736, 3.918, 19.201], [1.774, 10.228, 22.814], [8.771, 9.173, 19.152], [3.51, 6.557, 20.308], [2.196, 6.811, 16.508], [1.75, 2.533, 20.613], [5.431, 2.505, 20.086], [1.925, 7.723, 19.984], [3.532, 1.146, 22.332], [1.774, 8.784, 24.342], [7.069, 1.368, 20.196], [8.474, 11.168, 13.943], [7.022, 1.146, 22.333], [0.026, 3.866, 22.519], [5.271, 8.788, 24.348], [1.778, 4.98, 22.808], [8.775, 6.343, 24.288], [5.277, 3.541, 24.334], [0.769, 1.765, 16.029], [-0.177, 8.16, 15.621], [7.407, 2.226, 15.938], [7.317, 7.715, 18.506], [2.439, 3.187, 12.241], [1.575, 1.103, 16.525], [9.633, 7.243, 15.538], [2.074, 5.656, 16.475], [8.443, 4.179, 14.866], [4.499, 2.504, 14.593], [5.034, 3.524, 14.498], [0.52, 9.096, 15.69], [1.919, 4.507, 16.399], [1.655, 9.362, 18.343], [8.148, 10.464, 14.807], [0.152, 5.288, 18.754], [5.158, 5.194, 16.988], [-0.011, 2.415, 15.468], [-0.241, 7.955, 18.534], [5.166, 7.731, 20.04], [7.859, 9.7, 15.636], [3.928, 1.508, 14.651], [6.875, 2.399, 17.073]]}, "run_times": ["melt and quench of 2 cells with the learned potential PET-MAD, 64 runs (167 atoms): 2,798 to 6,594 s each on 4 vCPUs (AMD EPYC, Intel Xeon).", "r²SCAN relaxation, 121 runs (167 atoms): 194 to 1,022 s each on 16 vCPUs (AMD EPYC, Intel Xeon).", "HSE06 single point, 4 runs (167 atoms): 457 to 934 s each on 16 vCPUs (AMD EPYC, Intel Xeon)."]}